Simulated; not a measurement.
{"formula": "CoNiGa2", "space_group": "P4/mmm", "property": "orbital make-up of the electronic states", "method": {"name": "r²SCAN, with Löwdin's projections of the states", "program": "our DFT code", "known_error": "In our tests on 61 crystals, our DFT code and VASP agreed within 0.05 eV on a centre and 1 point on a share nine times in ten, but another choice of orbitals often changes a share by 10 to 60% of itself, and typically moves a centre by 0.1 eV, or by 0.3 for an early metal's d and 0.7 for a metal's p."}, "notes": ["Our DFT code projects the states on free atoms' orbitals, made orthogonal by Löwdin's method, and our own script averages over energy, so counts and shares are approximate.", "A shell's centre is the mean energy of the middle 80% of its filled states, over all its element's atoms, and its marks are the means around their 10% and 90% points. Its count includes its share of the bonds, so a formally empty shell has one too.", "Energies are from the Fermi level, and states are counted down to −12 eV, or −17 for Ga 4s and Ga 4p. A shell may have gaps between its marks, so its centre is a mean and needn't be a level. Weight in a distant band can pull a mark far out, and the centre too.", "Densities of states are of both spins, and are converged to about 5%, except beside narrow peaks and in dips. Those at the Fermi level are averaged over about 0.1 eV, so beside a steep edge they take in its tail.", "The rest of the states lies in shells that aren't named, such as most elements' outer s, or in no orbital, as between the atoms. Most metals' empty p shells aren't projected on, so their neighbours' counts and shares take in part of that weight.", "The remaining notes are on the crystal's structure and ground state.", "r²SCAN puts the magnetic metals Cr, Fe and Co too low in energy beside many of their compounds, so one that has been made can seem unstable, most of all where that element is among its competing phases.", "r²SCAN can give a metal moments that are too large, or that the real one lacks, and can choose the wrong order."], "values": {"filled_shells": {"Co 3d": {"electrons_per_atom": 8.0, "centre_eV": -1.88, "lower_mark_eV": -4.0, "upper_mark_eV": -0.7}, "Ni 3d": {"electrons_per_atom": 8.9, "centre_eV": -2.24, "lower_mark_eV": -3.9, "upper_mark_eV": -1.1}, "Ga 4s": {"electrons_per_atom": 1.0, "centre_eV": -7.85, "lower_mark_eV": -11.0, "upper_mark_eV": -4.4}, "Ga 4p": {"electrons_per_atom": 2.4, "centre_eV": -4.72, "lower_mark_eV": -9.3, "upper_mark_eV": -1.4}}, "states_at_the_fermi_level_per_eV_per_atom": 0.35, "mean_states_per_eV_per_atom_in_ranges_from_the_fermi_level": {"−1.5 to 0 eV": 0.95, "−0.3 to 0 eV": 0.41, "0 to 0.3 eV": 0.32, "0 to 1.5 eV": 0.35}, "shares_at_the_fermi_level_percent": {"Co 3d": 35, "Ni 3d": 30, "Ga 4p": 24, "Ga 4s": 4, "the rest": 7}, "states_at_the_fermi_level_per_eV_per_atom_of_its_element": {"Co 3d": 0.49, "Ni 3d": 0.43, "Ga 4s": 0.027, "Ga 4p": 0.17}}, "structure": {"cell": {"a": 2.894, "c": 5.647}, "sites": [["Co", "1a", 0, 0, 0], ["Ni", "1b", 0, 0, 0.5], ["Ga", "2h", 0.5, 0.5, 0.2457]], "relaxed_in": "r²SCAN", "starting_structure": "a calculated one from the Materials Project"}, "ground_state": {"method": "r²SCAN", "program": "our DFT code", "energy_above_hull_meV_per_atom": 35, "magnetic_order": "ferromagnetic"}, "notes_on_the_results": {"notes": ["Within 1.5 eV of the Fermi level the density of states, per eV and atom and averaged over about 0.1 eV, is highest (1.95) at the lower end of that range. Within 1.5 eV of the Fermi level it is lowest (0.28) at +0.40 eV."]}, "run_times": {"this_property": ["Our DFT code, r²SCAN single point with density of states (4 atoms, 1,008 k-points, 6,348-point k-mesh for the density of states, spin-polarised): 1.7 min on 4 vCPUs (Intel Xeon)."]}}